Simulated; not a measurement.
{"formula": "EuSe2O5", "space_group": "P-1", "property": "Mössbauer parameters", "of": {"nucleus": "151Eu"}, "method": {"name": "r²SCAN", "program": "dft", "known_error": "In our tests its isomer shifts missed 26 measured ones by 1.3 mm/s on average, of a range of 14."}, "notes": ["The parameters are for atoms at rest. Velocities are for the γ ray of 21.54 keV. The coupling is eQVzz, for the ground level's tabulated quadrupole moment Q of +903 mb (Stone, IAEA, INDC(NDS)-0833, 2021). A site's number counts its element's sites in the structure's order.", "The isomer shift is against EuF₃, from the density at the nucleus by a straight line that is fitted to the measured shifts of 26 sites. It spreads the shifts of Eu(II) about half as widely again as they are measured. For Eu(III) it has held only in oxides and a fluoride. Beside Cl and Br, r²SCAN left that ion partly divalent, and its shift 4 mm/s too low. We haven't compared this nucleus's calculated couplings with measured ones.", "Spin–orbit coupling is left out, which can move the gradients at and beside Eu. In our tests it moved some heavy elements' by next to nothing, and Bi's in Bi₂Se₃ by over half.", "The gradients are those of the magnetic state, whose order, uneven filling of the orbitals or slight distortion can give a site a gradient or an asymmetry that the structure's symmetry forbids.", "In a metal, Eu that is really trivalent or of intermediate valence can come out too nearly divalent, with a shift that is several mm/s too low.", "The remaining notes are on the crystal's structure and ground state.", "r²SCAN can make the volume of a compound of divalent Eu 5% too small. It also binds trivalent Eu too weakly, by about 0.6 eV for each Eu atom beyond its usual error, in our test against measurement.", "r²SCAN can choose the wrong magnetic order in a metal."], "caution": "The crystal's structure or ground state is in some doubt; see the notes after the results.", "values": {"sites": {"Eu1": {"isomer_shift_mm_per_s": -6.8, "quadrupole_coupling_mm_per_s": null}, "Eu2": {"isomer_shift_mm_per_s": -6.3, "quadrupole_coupling_mm_per_s": null}}, "mean_isomer_shift_mm_per_s": -6.5}, "structure": {"cell": {"a": 6.873, "b": 6.922, "c": 10.825, "alpha": 82.51, "beta": 78.4, "gamma": 77.76}, "sites": [["Eu", "2i", 0.1785, 0.0983, 0.2689], ["Eu", "2i", 0.3025, 0.1475, 0.6029], ["Se", "2i", 0.0908, 0.6588, 0.1145], ["Se", "2i", 0.2115, 0.6481, 0.4624], ["Se", "2i", 0.3733, 0.2242, 0.9332], ["Se", "2i", 0.398, 0.6884, 0.7518], ["O", "2i", 0.0327, 0.2463, 0.4763], ["O", "2i", 0.032, 0.7915, 0.2404], ["O", "2i", 0.1564, 0.4033, 0.8875], ["O", "2i", 0.1777, 0.8432, 0.7374], ["O", "2i", 0.1962, 0.4334, 0.168], ["O", "2i", 0.26, 0.0617, 0.0339], ["O", "2i", 0.3187, 0.8566, 0.4513], ["O", "2i", 0.2868, 0.4973, 0.5864], ["O", "2i", 0.4389, 0.1961, 0.3591], ["O", "2i", 0.4569, 0.1176, 0.7973]], "relaxed_in": "r²SCAN", "starting_structure": "a guess, made by putting other elements into another crystal's structure, and relaxing or resizing it with learned potentials"}, "ground_state": {"method": "r²SCAN", "program": "dft", "energy_above_hull_meV_per_atom": 27, "magnetic_order": "antiferromagnetic"}, "notes_on_the_results": {"notes": ["At Eu1 the calculation gives a quadrupole coupling eQVzz of −13.35 mm/s, from Vzz = −10.6 at 39° to its shortest bond (to O) and η = 0.64, with Vzz in 10²¹ V/m².", "At Eu2 the calculation gives a quadrupole coupling eQVzz of +10.99 mm/s, from Vzz = +8.75 at 70° to its shortest bond (to O) and η = 0.52, with Vzz in 10²¹ V/m².", "No quadrupole coupling is given as a value, since the f shell isn't half full, and this calculation can't be relied on for which of its orbitals are filled.", "No hyperfine field is given, since in our tests at Eu and Gd its contact part was 3 to 8 times the whole measured field.", "The remaining notes are on the crystal's structure and ground state.", "The crystal's relaxation moved far from the starting structure.", "Its Eu has a moment of about 6 μB, which marks it as trivalent, or nearly so. The real trivalent ion has no moment in its ground state, since its orbital moment, which is left out here, cancels its spin. r²SCAN also puts its one empty majority-spin 4f level at or just above the Fermi level, which closes any real gap or makes it far too narrow.", "The ground state's Fermi level lies less than 0.1 eV above a gap of about 0.4 eV, with 4 electrons between them for every 64 atoms, and less than 0.1 eV below a gap of about 0.6 eV, with 4 holes between them for every 64 atoms. r²SCAN puts europium's filled 4f states too high, which often closes a gap. In that functional the crystal's electrons nearly fill whole bands, so the real one may well be a semiconductor."]}, "run_times": {"this_property": ["r²SCAN single point with electric field gradients, with its SCF unconverged (64 atoms, 112 k-points, spin-polarised): 15 min on 32 vCPUs (AMD EPYC).", "r²SCAN single point with electric field gradients, 2 runs (64 atoms, spin-polarised): 11 min (112 k-points) and 23 min (54 k-points) on 32 vCPUs.", "Together these used 26 vCPU-hours."]}}